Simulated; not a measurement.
{"film": "amorphous In–Ga–Zn oxide (In:Ga:Zn = 2:1:2)", "defect": "an oxygen vacancy", "method": "Plane-wave PAW DFT in VASP 6.6.1, with the potentials In_d, Ga_d_GW, Zn, O and H, at 450 eV, in a periodic amorphous cell of about 72 metal atoms, made self-consistent at the one k-point (¼, ¼, ¼). Each run begins with a rough one in PBEsol, which in a charged cell gives a BRMIX warning, as it starts from neutral atoms. Every run is a single point at a structure that r²SCAN relaxed in our DFT code, in a cell that a learned potential had quenched. A defect's structure is a minimum from a search about one site. It needn't be the lowest there, nor its charge the stable one. The cell has one defect for about 100 O, and a uniform background cancels any charge. Its O are matched to the perfect film's by the least movement, which also names any vacant site, and a distance from the defect is from the nearest of that site and its H. r²SCAN and LAK are meta-GGAs, and HSE06 is a screened hybrid. A shift is a core electron's binding energy, as XPS sees it, less its element's mean in the perfect cell. An initial-state shift has no hole, and is that of the depth of r²SCAN's 1s level, for the metals too. A shift with the hole comes from the cost in total energy of taking an electron from one atom's O 1s, In 3d, Ga 2p or Zn 2p shell and out of the cell, while the valence electrons relax, without spin, and the atoms and the other core electrons are held. That cost less the 1s level's depth is set against its mean over eight O, or two atoms of that metal, drawn at random from the perfect cell, and the difference is added to the initial-state shift. A defect's cell is aligned with the perfect one on the levels of the half of the atoms that lie furthest from the defect. The atoms described are any hydroxyl's O, the nearest metal to any H on metal and, where electrons are trapped, the nearby metal or pair of metals whose spheres gain most s electrons in r²SCAN. Beside an H, those must also match the metals that hold the electrons in our DFT code. If that leaves no O or no metal, the most changed one is added, which is that within 4 Å whose 1s level the defect moves most, up or down. In, Ga and Zn count as bonded to O within 2.65, 2.35 and 2.5 Å, and to H within 2.45, 2.2 and 2.25, and H to O within 1.3.", "film's_making": "The film is modelled by 7 cubic, periodic and stoichiometric cells of 161 atoms, with no surface and no hydrogen of their own. A learned potential cooled each from a melt, at 10 K/ps from 1,900 to 700 K, at no pressure. 1 more of this film's cells was dropped for beginning to crystallise. r²SCAN relaxed the cells to zero pressure, though a cube keeps a shear stress of about 1 GPa, and aged them: it put a vacancy (neutral, and +2) or a proton at each O, or a hydride beside each metal atom, relaxed, undid that and relaxed again, and kept any form that was over 0.04 eV lower with no O–O or metal–metal bond. A wider search can still find lower ones. A sputtered or ALD film isn't made so, and its structure may differ.", "known_errors": "An initial-state shift can have the wrong sign beside a defect: in our first 450 or so defects, r²SCAN's hole added 0.4 to 1.0 eV at a hydroxyl, and took 0.3 to 1.0 eV from a metal with trapped electrons, 0.2 ± 0.1 from a hydride's metal and 0.1 ± 0.2 from an O beside a vacancy. Beside a charged defect that was alone, with no free carriers, the shifts would be roughly 0.2 eV higher for each positive charge and lower for each negative one, which can be 100% of them, and that isn't added. The few drawn atoms leave the zero of the shifts with a hole unsure by about 0.04 eV, or 8% of a shift of 0.5 eV. In five defects' cells, a cutoff of 600 eV or four k-points moved r²SCAN's shifts by at most 0.01 eV, or 2% of their mean size. Between gases, such shifts were within about 5% of those of PySCF with all electrons, though each metal had only two or three gases. No larger cell was tried, and no second code has repeated a film.", "lab_check": "Against hydroxyls' measured O 1s shifts in eight crystalline hydroxides and oxyhydroxides, r²SCAN's were 14% (0.16 eV) off on average, mostly too small, which passes our bar of 25%. LAK's and HSE06's were 12% off. In amorphous InGaZnO₄, ZnGa₂O₄ and ZnAl₂O₄, seven separations of O 1s from a metal's line, less the same in that metal's own oxide, were 92% (0.23 eV) off in r²SCAN, which misses that bar, though the sources themselves scatter by 0.1 to 0.3 eV. The shifts of metal–metal bonds in GaSe and InSe had the right sign and were 33% too small, but are too few for a test. No shift at a vacancy or a hydride was checked.", "series": "XPS shifts: oxygen vacancies in amorphous In–Ga–Zn oxide (In:Ga:Zn = 2:1:2)", "cell": {"name": "cell 2, site 87, from a later search", "atoms_with_no_defect": "In28 Ga14 Zn28 O91", "side_Å": 12.71, "film's_density_g/cm³": 6.03}, "charge": "+2", "metals_about_the_vacant_site_in_the_perfect_film": "In2GaZn", "atoms_within_4_Å_of_the_defect_or_described_below,_by_their_numbers_in_this_cell,_xyz_in_Å": "the vacant site: 0.00 0.00 0.00; O 71: -0.36 1.16 1.65; Ga 35: -0.85 1.88 -0.02; O 102: -2.07 0.67 -0.62; O 87: -0.18 -2.16 -0.81; Zn 60: 1.32 0.21 1.98; In 11: -1.42 -0.81 -1.81; In 15: 1.93 -1.63 -0.98; O 107: 0.37 -0.24 -2.72; O 85: 0.13 -1.39 2.41; O 104: 0.59 2.62 -0.82; O 84: 2.61 -0.62 0.83; Ga 33: -1.46 -0.29 2.62; In 8: -0.93 -2.87 1.04; In 22: 1.38 1.62 -2.52; O 157: -2.42 -1.57 1.60; O 91: 2.82 0.25 -1.70; Zn 44: -3.44 1.15 0.76; O 139: -2.23 2.99 0.63", "about_this_form": ["The film doesn't go back once this defect is undone, so its changes include a lasting rearrangement."], "atoms": [{"line": "O 1s of atom 87", "is": "the most changed O within 4 Å", "neighbours_(and_how_many_O_each_metal_has)": "In at 2.09 Å (4 O), In at 2.12 Å (5 O), Zn at 2.17 Å (4 O), In at 2.18 Å (5 O)", "from_the_defect_Å": 2.32, "in_the_perfect_film": "Zn at 1.93 Å (4 O), In at 2.09 Å (5 O), In at 2.09 Å (5 O), In at 2.41 Å (6 O)", "moved_from_there_Å": 0.5, "initial-state_shift_in_r²SCAN_eV": 0.61, "of_which_the_change_from_the_perfect_film_eV": 0.5, "shift_with_the_hole_eV": {"r²SCAN": 0.47, "LAK": 0.49, "HSE06": 0.54}}, {"line": "Zn 2p of atom 60", "is": "the most changed metal within 4 Å", "neighbours": "O at 1.92, 1.96, 2.04 and 2.04 Å; nearest metal Ga at 2.89 Å", "from_the_defect_Å": 2.39, "in_the_perfect_film": "O at 1.91, 1.98, 1.99, 2.12 and 2.35 Å; nearest metal Ga at 3.02 Å", "moved_from_there_Å": 0.37, "initial-state_shift_in_r²SCAN_eV": 0.38, "of_which_the_change_from_the_perfect_film_eV": 0.69, "shift_with_the_hole_eV": {"r²SCAN": 0.34, "LAK": 0.32, "HSE06": 0.39}}], "other_atoms_within_4_Å": {"columns": "the atom (and its neighbours), its distance from the defect in Å, its initial-state shift in r²SCAN, and the change in that from the perfect film, in eV", "rows": ["O 71 (InGa2Zn, was InGaZn2) 2.05 0.49 0.47", "Ga 35 (4 O, was 5 O) 2.06 0.27 0.34", "O 102 (InGaZn) 2.26 0.39 0.36", "In 11 (4 O, was 5 O) 2.44 0.34 0.25", "In 15 (5 O, was 6 O) 2.71 0.52 0.04", "O 107 (In2Ga, was In3Ga) 2.75 0.14 0.04", "O 85 (InGaZn2, was GaZn2) 2.78 0.12 0.50", "O 104 (InGaZn, was InGaZn2) 2.80 0.55 0.31", "O 84 (In2Zn2) 2.80 0.25 0.21", "Ga 33 (5 O, was 4 O) 3.01 0.15 0.02", "In 8 (5 O) 3.19 0.28 -0.21", "In 22 (5 O) 3.30 -0.16 -0.01", "O 157 (In2Ga) 3.30 0.23 -0.27", "O 91 (In3Zn) 3.31 0.32 -0.04", "Zn 44 (4 O) 3.71 0.42 0.01", "O 139 (InGa2Zn) 3.78 0.47 0.28"]}, "initial-state_shifts_in_r²SCAN_of_the_cell's_90_O": {"mean_change_from_the_perfect_film_of_the_10_within_4_Å_eV": 0.24, "greatest_eV": {"here": 1.26, "at_the_same_sites_in_the_perfect_film": 0.9}, "number_over_+0.8_eV": {"here": 2, "at_the_same_sites_in_the_perfect_film": 1}}, "rough_addition_to_the_shifts_beside_the_defect_if_it_were_alone,_with_no_background_or_free_carriers,_as_a_point_charge_in_the_film's_calculated_static_permittivity_eV": 0.4, "mean_seconds_for_one_hole_on_16_vCPUs,_with_the_last_two_starting_from_r²SCAN's_orbitals": {"the start in PBEsol": 250, "r²SCAN": 416, "LAK": 547, "HSE06": 2751}, "run_times": ["r²SCAN ground state, with core levels and field gradients, in VASP, 2 runs (160 to 161 atoms): 639 to 1,186 s each on 16 vCPUs (AMD EPYC, Intel Xeon).", "single points with a core hole in r²SCAN, then LAK, then HSE06, in VASP, 2 runs (160 atoms): 3,545 to 4,384 s each on 16 vCPUs (AMD EPYC).", "LAK ground state, with core levels and field gradients, in VASP (160 atoms): 703 s on 16 vCPUs (AMD EPYC).", "HSE06 ground state, with core levels and field gradients, in VASP (160 atoms): 2,591 s on 16 vCPUs (AMD EPYC)."]}